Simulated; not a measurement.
{"material": "amorphous SiO₂/largely crystalline HfO₂ with an oxide layer of 50% Sn and 50% Zr", "family": "dipole layers between amorphous silica and largely crystalline hafnia", "design": {"dopant": "Zr", "codopant": "Sn", "share": 50}, "added_cations_1e14_per_cm2": {"Sn": 3.63, "Zr": 3.63}, "method": "Learned potentials made this structure. NEP89 quenched the two films, and PET-MAD relaxed them, and then, with every mass set to 25 u, melted the middle of the stack at 5000 K, held it at 3200 K for 4.5 ps, cooled it to 1400 K in 9 ps and then to 100 K, and relaxed it. r²SCAN at 500 eV (PAW, Γ point, dipole correction) then relaxed it for up to 12 steps, towards 0.12 eV/Å. Atoms tagged 0 stayed where the potentials put them, and those tagged 2 moved as one body. The undoped stacks' and crystalline oxides' values were calculated beforehand in the DFT code, with the same PAW files. A threshold shift is the vacuum step of a blank, which is the same stack with a layer of HfO₂, less this stack's.", "check_against_measurements": "This method missed its check: for six elements, differences between mean shifts were 0.32 V off, where 0.25 was allowed and predicting no change gives 0.44. That supports a large change's direction, and not its size. The other quantities are unchecked. No measured shift was compared for Sn. No measured shift was compared for Zr.", "limits": "There is no silicon channel, gate metal or fixed charge, and the layer was put at the interface by hand. The potentials have no explicit long-range electrostatics. PET-MAD's energies favour large dipoles more than r²SCAN's do, so it probably exaggerates differences between layers. The slab's free faces can set its gap. The melt's height is fixed by an assumed volume for each oxide, which the added thickness mostly repeats.", "note": "This is one small glass. Its step scatters from glass to glass by 0.6 to 1.2 V, depending on the layer, so only the mean of many is a prediction. A state's shares are as the DFT code divides it among the atoms, and another division would give other shares.", "zero_of_the_shifts": "The blank only adds HfO₂ to HfO₂, which should shift nothing, yet its vacuum step lies 0.26 ± 0.05 V from that of the stack with no layer, for an unknown cause. So the zero of these shifts is unsure by about that much, and those from the blank were mostly more negative than the measured ones. This layer's mean shift is negative from the blank and positive from the stack with no layer, so the calculation doesn't show which way it moves a threshold.", "threshold_shift_of_all_cells_V": {"mean": -0.092, "standard_error": 0.066, "cells": 121, "mean_from_the_stack_with_no_layer": 0.193}, "r2SCAN": {"vacuum_step_hafnia_less_silica_eV": -0.808, "slab_gap_eV": 3.788, "highest_filled_state_shares": {"O": 0.95, "Si": 0.0, "Hf": 0.04, "Sn": 0.0, "Zr": 0.0}, "lowest_empty_state_shares": {"O": 0.58, "Si": 0.01, "Hf": 0.11, "Sn": 0.27, "Zr": 0.03}, "threshold_shift_V": 0.034, "largest_force_left_eV_per_angstrom": 0.116, "dopants": {"Sn": {"effective_coordination_number": 5.31, "oxygen_bond_angstrom": 2.049, "share_of_its_oxygens_on_Si": 0.16, "share_of_its_oxygens_on_Hf": 0.74}, "Zr": {"effective_coordination_number": 5.29, "oxygen_bond_angstrom": 2.078, "share_of_its_oxygens_on_Si": 0.16, "share_of_its_oxygens_on_Hf": 0.68}}, "Si_O_Si_bridges": 45, "oxygens_on_one_Si": 6, "O_O_bonds": 0}, "structure_from_the_learned_potentials": {"cell_angstrom": [10.5, 10.5, 29.0], "elements": "O O O O O O Si O O O O Si O Si O O O O O O Si Si O O O Si O O Si Si O O Si O O O Si Si O O O Si O Si O Si O O O O O Si Si Si O O Si Si O Si O Si O Si O O O Si O O O Si O O O Hf O O O Hf Hf Hf O O O Hf Hf O O O O O O O O O O O Hf O O Hf O Hf O Hf O O Hf Hf O O Hf O O Hf Hf Hf O O O O O Hf Hf Hf O O O O O O Hf O O O Hf Hf O O Hf Hf O O O Sn Zr O O O O O O Sn O O O O Zr Zr Sn Sn O O O Zr O O", "tags": "100011010110110101000100011010111101001101001011100110001101101100100010121122221211212212122221111112212112212121122112222121111212211211122212111111111111111111111111", "positions_angstrom": [[10.194, 5.231, 12.579], [0.661, 9.747, 8.118], [6.392, 0.08, 5.854], [7.056, 6.276, 7.743], [8.751, 9.08, 9.901], [6.987, 4.123, 9.77], [3.548, 4.322, 8.365], [1.869, 0.54, 12.737], [1.014, 5.761, 5.496], [1.774, 9.133, 10.586], [4.398, 5.132, 12.378], [2.032, 4.522, 5.794], [2.918, 7.065, 11.496], [7.17, 9.723, 9.767], [0.21, 8.219, 6.0], [8.545, 2.171, 9.4], [8.786, 9.761, 6.843], [3.68, 5.335, 9.63], [6.623, 9.384, 8.268], [3.448, 2.837, 9.013], [7.683, 5.137, 8.674], [5.846, 1.997, 13.122], [4.848, 4.446, 7.396], [6.923, 8.059, 5.918], [3.56, 4.6, 5.143], [10.29, 5.992, 9.414], [5.866, 9.829, 17.644], [0.083, 6.417, 7.907], [1.552, 10.229, 9.428], [8.781, 2.547, 7.868], [6.638, 8.334, 10.612], [2.053, 4.627, 11.553], [1.49, 7.784, 11.392], [4.785, 0.812, 13.624], [0.452, 0.403, 5.74], [0.481, 2.745, 12.042], [10.4, 6.648, 6.297], [6.131, 1.59, 6.421], [10.485, 4.507, 9.997], [8.639, 7.293, 12.077], [1.228, 3.154, 5.346], [0.504, 4.255, 11.569], [7.602, 1.926, 6.98], [0.953, 1.858, 6.306], [0.493, 7.021, 10.363], [5.069, 4.354, 5.789], [8.606, 6.294, 9.651], [6.887, 0.694, 10.31], [5.872, 2.527, 11.6], [2.431, 1.623, 6.916], [10.278, 2.245, 7.361], [0.63, 1.142, 11.892], [8.667, 1.719, 13.107], [3.51, 1.493, 8.108], [5.62, 2.829, 5.469], [5.017, 1.381, 7.574], [8.16, 7.748, 10.646], [7.303, 2.457, 10.553], [8.871, 6.285, 5.81], [3.35, 5.518, 11.23], [0.806, 0.894, 10.282], [7.275, 6.494, 6.152], [8.309, 2.703, 11.858], [9.821, 6.741, 13.081], [2.263, 4.556, 7.406], [8.531, 4.134, 7.736], [7.184, 1.069, 13.496], [10.399, 9.663, 6.673], [6.222, 5.468, 5.397], [3.064, 0.186, 8.917], [0.638, 7.716, 12.79], [7.186, 9.444, 6.733], [2.239, 4.267, 18.192], [4.151, 10.28, 23.845], [4.192, 6.734, 20.025], [9.409, 8.273, 19.596], [9.388, 2.633, 21.844], [7.647, 7.84, 23.8], [7.653, 10.282, 23.848], [5.898, 3.881, 23.428], [5.808, 3.204, 19.891], [7.65, 1.222, 22.323], [4.426, 1.315, 16.366], [7.893, 1.36, 20.057], [4.149, 2.587, 23.795], [0.805, 10.195, 17.466], [4.154, 6.467, 22.322], [9.4, 0.103, 22.034], [2.184, 6.824, 18.118], [4.148, 5.03, 23.853], [7.69, 4.127, 16.516], [2.394, 2.627, 21.842], [0.654, 5.027, 23.857], [9.395, 7.881, 21.842], [5.902, 0.104, 22.03], [7.502, 6.712, 20.075], [2.765, 9.538, 17.929], [4.12, 4.102, 16.532], [2.283, 2.855, 19.823], [7.694, 3.96, 19.992], [0.64, 4.086, 20.149], [5.903, 9.132, 23.42], [5.896, 2.63, 21.84], [3.949, 5.473, 18.312], [7.648, 5.032, 23.857], [9.482, 2.759, 19.754], [7.088, 7.05, 17.467], [0.644, 2.585, 23.798], [9.397, 3.882, 23.432], [5.876, 8.052, 19.162], [5.902, 5.351, 22.038], [4.103, 1.531, 20.178], [7.65, 6.47, 22.328], [5.903, 1.954, 18.354], [4.01, 4.101, 19.935], [2.404, 9.129, 23.42], [0.654, 6.464, 22.325], [5.776, 10.421, 15.394], [5.879, 4.673, 18.304], [2.41, 7.876, 21.836], [7.643, 2.589, 23.8], [4.157, 7.838, 23.793], [9.402, 5.355, 22.045], [2.529, 8.199, 19.68], [4.15, 1.218, 22.32], [0.624, 5.509, 18.692], [3.086, 6.365, 15.145], [9.336, 9.632, 17.898], [0.628, 1.548, 20.199], [0.659, 7.835, 23.792], [4.354, 9.308, 19.768], [2.402, 5.349, 22.035], [9.401, 9.134, 23.425], [5.895, 5.822, 14.864], [9.542, 6.763, 18.304], [0.652, 10.276, 23.851], [7.842, 5.432, 18.506], [4.219, 0.458, 18.413], [2.45, 1.685, 18.141], [2.398, 0.101, 22.031], [0.649, 1.217, 22.325], [2.4, 3.881, 23.428], [0.731, 6.799, 20.245], [5.903, 7.88, 21.836], [5.705, 3.126, 14.334], [2.299, 2.933, 16.453], [4.209, 4.925, 14.359], [7.127, 1.22, 16.26], [9.719, 0.602, 12.541], [9.233, 2.45, 14.418], [9.43, 1.722, 17.801], [7.53, 9.219, 19.578], [4.548, 7.334, 17.52], [9.375, 3.072, 16.265], [9.522, 4.251, 18.269], [1.068, 8.725, 16.249], [0.754, 9.23, 19.453], [1.436, 1.031, 15.893], [7.312, 6.991, 15.464], [7.713, 0.357, 18.248], [2.953, 7.998, 16.291], [2.86, 0.811, 14.403], [2.899, 2.91, 14.52], [3.775, 9.54, 15.189], [0.611, 3.965, 16.214], [5.923, 3.008, 16.481], [9.125, 6.737, 14.528], [6.749, 8.785, 15.016]]}, "structure_after_r2SCAN": {"cell_angstrom": [10.5, 10.5, 29.0], "elements": "O O O O O O Si O O O O Si O Si O O O O O O Si Si O O O Si O O Si Si O O Si O O O Si Si O O O Si O Si O Si O O O O O Si Si Si O O Si Si O Si O Si O Si O O O Si O O O Si O O O Hf O O O Hf Hf Hf O O O Hf Hf O O O O O O O O O O O Hf O O Hf O Hf O Hf O O Hf Hf O O Hf O O Hf Hf Hf O O O O O Hf Hf Hf O O O O O O Hf O O O Hf Hf O O Hf Hf O O O Sn Zr O O O O O O Sn O O O O Zr Zr Sn Sn O O O Zr O O", "tags": "100011010110110101000100011010111101001101001011100110001101101100100010121122221211212212122221111112212112212121122112222121111212211211122212111111111111111111111111", "positions_angstrom": [[10.313, 5.252, 12.522], [0.661, 9.747, 8.118], [6.392, 0.08, 5.854], [7.056, 6.276, 7.743], [8.792, 9.033, 9.858], [6.993, 4.117, 9.72], [3.548, 4.322, 8.365], [2.018, 0.603, 12.566], [1.014, 5.761, 5.496], [1.696, 9.224, 10.575], [4.657, 5.319, 12.08], [2.032, 4.522, 5.794], [3.006, 7.201, 11.342], [7.211, 9.684, 9.757], [0.21, 8.219, 6.0], [8.594, 2.155, 9.38], [8.786, 9.761, 6.843], [3.678, 5.438, 9.507], [6.623, 9.384, 8.268], [3.448, 2.837, 9.013], [7.683, 5.137, 8.674], [5.977, 2.064, 12.844], [4.848, 4.446, 7.396], [6.923, 8.059, 5.918], [3.56, 4.6, 5.143], [10.335, 5.99, 9.41], [6.13, 10.034, 17.221], [0.083, 6.417, 7.907], [1.544, 10.281, 9.385], [8.781, 2.547, 7.868], [6.692, 8.296, 10.618], [2.207, 4.758, 11.56], [1.54, 7.844, 11.326], [4.929, 0.89, 13.268], [0.452, 0.403, 5.74], [0.641, 2.805, 11.984], [10.4, 6.648, 6.297], [6.131, 1.59, 6.421], [10.628, 4.516, 9.964], [8.739, 7.303, 12.073], [1.228, 3.154, 5.346], [0.672, 4.311, 11.528], [7.602, 1.926, 6.98], [0.953, 1.858, 6.306], [0.533, 7.041, 10.338], [5.069, 4.354, 5.789], [8.641, 6.258, 9.668], [6.976, 0.655, 10.291], [5.904, 2.566, 11.337], [2.431, 1.623, 6.916], [10.278, 2.245, 7.361], [0.757, 1.21, 11.78], [8.787, 1.766, 12.931], [3.51, 1.493, 8.108], [5.62, 2.829, 5.469], [5.017, 1.381, 7.574], [8.215, 7.722, 10.642], [7.349, 2.486, 10.448], [8.871, 6.285, 5.81], [3.461, 5.665, 11.099], [0.849, 1.017, 10.158], [7.275, 6.494, 6.152], [8.349, 2.781, 11.749], [9.971, 6.757, 13.028], [2.263, 4.556, 7.406], [8.531, 4.134, 7.736], [7.295, 1.101, 13.277], [10.399, 9.663, 6.673], [6.222, 5.468, 5.397], [3.064, 0.186, 8.917], [0.761, 7.741, 12.752], [7.186, 9.444, 6.733], [2.498, 4.546, 17.73], [4.469, 10.554, 23.376], [4.494, 6.999, 19.56], [9.648, 8.511, 19.153], [9.706, 2.908, 21.374], [7.966, 8.114, 23.33], [7.971, 10.557, 23.378], [6.217, 4.155, 22.958], [6.073, 3.46, 19.435], [7.968, 1.497, 21.853], [4.653, 1.455, 15.925], [8.198, 1.612, 19.605], [4.467, 2.861, 23.325], [1.014, 10.407, 17.04], [4.472, 6.741, 21.852], [9.719, 0.377, 21.564], [2.456, 7.091, 17.667], [4.466, 5.304, 23.384], [7.961, 4.351, 16.119], [2.712, 2.901, 21.373], [0.972, 5.301, 23.388], [9.714, 8.155, 21.372], [6.221, 0.378, 21.561], [7.847, 6.971, 19.655], [2.998, 9.802, 17.507], [4.386, 4.229, 16.165], [2.579, 3.145, 19.375], [7.991, 4.196, 19.54], [0.923, 4.357, 19.693], [6.221, 9.406, 22.95], [6.214, 2.905, 21.37], [4.246, 5.717, 17.843], [7.967, 5.306, 23.388], [9.787, 2.992, 19.307], [7.313, 7.289, 17.123], [0.962, 2.859, 23.328], [9.716, 4.156, 22.962], [6.14, 8.312, 18.748], [6.22, 5.626, 21.568], [4.412, 1.812, 19.727], [7.968, 6.744, 21.858], [6.169, 2.182, 17.919], [4.288, 4.384, 19.478], [2.722, 9.403, 22.951], [0.972, 6.738, 21.856], [6.047, 10.546, 15.012], [6.167, 4.918, 17.87], [2.728, 8.15, 21.366], [7.961, 2.863, 23.331], [4.476, 8.112, 23.324], [9.72, 5.629, 21.576], [2.794, 8.473, 19.237], [4.468, 1.492, 21.85], [0.906, 5.784, 18.248], [3.272, 6.493, 14.804], [9.566, 9.838, 17.452], [0.941, 1.812, 19.73], [0.977, 8.109, 23.322], [4.615, 9.574, 19.33], [2.72, 5.623, 21.566], [9.719, 9.408, 22.956], [6.082, 5.85, 14.622], [9.807, 7.0, 17.864], [0.97, 10.55, 23.381], [8.132, 5.662, 18.11], [4.482, 0.693, 17.977], [2.775, 1.975, 17.716], [2.717, 0.375, 21.562], [0.968, 1.491, 21.855], [2.718, 4.155, 22.958], [1.044, 7.065, 19.783], [6.221, 8.154, 21.366], [5.921, 3.234, 13.987], [2.542, 3.168, 16.053], [4.383, 5.043, 14.036], [7.364, 1.4, 15.882], [9.837, 0.65, 12.379], [9.4, 2.504, 14.195], [9.732, 1.94, 17.374], [7.788, 9.478, 19.159], [4.809, 7.57, 17.06], [9.672, 3.35, 15.909], [9.83, 4.48, 17.8], [1.305, 8.952, 15.82], [0.999, 9.479, 19.006], [1.653, 1.283, 15.543], [7.454, 7.118, 15.148], [7.979, 0.594, 17.817], [3.162, 8.175, 15.891], [3.111, 0.955, 14.152], [3.159, 3.084, 14.134], [4.013, 9.662, 14.818], [0.897, 4.222, 15.701], [6.226, 3.21, 16.063], [9.345, 6.746, 14.495], [6.962, 8.896, 14.584]]}, "run_times": ["melt and quench of 2 cells with the learned potential PET-MAD, 64 runs (168 atoms): 2,034 to 7,077 s each on 4 vCPUs (AMD EPYC, Intel Xeon).", "r²SCAN relaxation, 127 runs (168 atoms): 129 to 1,223 s each on 16 vCPUs (AMD EPYC, Intel Xeon).", "HSE06 single point, 4 runs (168 atoms): 592 to 696 s each on 16 vCPUs (AMD EPYC, Intel Xeon)."]}